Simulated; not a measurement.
{"formula": "Gd2SnI2", "space_group": "P-3m1", "property": "one free layer's structure and bands, and the energy to peel it off the crystal", "method": {"name": "r²SCAN+rVV10, with HSE06 for the gap that is marked so", "program": "dft", "known_error": "Layers with moments or a Hubbard U are all but untested against measurement, and in our tests of r²SCAN+rVV10 on others its exfoliation energies lay within the wide scatter of measurements for three crystals and 35% under the one measurement for a fourth, the gaps of 11 monolayers were on average a fifth narrower than tunnelling spectra give on a substrate (which itself narrows them), and the ionisation energies of three dichalcogenides were within 0.15 eV of the usual values on a substrate, so that with the narrow gaps their affinities came out 0.4 to 0.6 eV too large, while wide-gap BN's ionisation energy was 1.5 eV too small. Those tests were all without HSE06."}, "notes": ["The layer's other figures leave out spin–orbit coupling.", "The free layer keeps the order of spins that it has within the crystal, and no other was tried.", "The shortest contact between the crystal's layers is I–I.", "The layer was relaxed with about 14 Å of vacuum between its images, keeping its symmetry, and wasn't tested for distortions or unstable vibrations. Its cell is converged to about 0.3% by its stress, with any steps made between relaxations in fixed cells.", "The space group and the ground state are the bulk crystal's, as are the sizes of the errors in the later notes, though their warnings about the method hold for the layer too.", "The remaining notes are on the crystal's structure and ground state.", "With spin–orbit coupling a gap in r²SCAN+rVV10 is usually too narrow, so it needn't be nearer the real one than the gap without.", "r²SCAN+rVV10 can choose the wrong magnetic order, or give one to a crystal that really has none."], "caution": "Some of these results are doubtful; see the notes after them.", "structure": {"free_layer": {"layer_group_in_its_standard_setting": "p-3m1", "cell": {"a": 4.399, "b": 4.399, "gamma": 120.0}, "columns": ["element", "x", "y", "height_Å", "moment_within_its_sphere_μB"], "atoms": [["Gd", 0.3333, 0.6667, -1.718, -7.09], ["Gd", 0.6667, 0.3333, 1.718, 7.09], ["Sn", 0.0, 0.0, 0.0, 0.0], ["I", 0.6667, 0.3333, -3.658, 0.02], ["I", 0.3333, 0.6667, 3.658, -0.02]], "relaxed_in": "r²SCAN+rVV10"}, "bulk_crystal": {"cell": {"a": 4.399, "c": 10.733}, "sites": [["Gd", "2d", "1/3", "2/3", 0.1601], ["Sn", "1a", 0, 0, 0], ["I", "2d", "1/3", "2/3", 0.6597]], "relaxed_in": "r²SCAN+rVV10", "starting_structure": "a calculated one, made by putting other elements into a structure from the Materials Project or the Crystallography Open Database and relaxing it with the learned potential PET-OMat"}}, "values": {"exfoliation_energy_meV_per_Å2": 12.9, "exfoliation_energy_meV_per_atom": 43, "exfoliation_energy_from_a_better_stacking_meV_per_Å2": 13.3, "layer_band_gap_eV": 0.22, "layer_gap_is_direct": false, "layer_least_direct_gap_eV": 0.6, "layer_valence_top_at": "Γ", "layer_conduction_bottom_at": "M", "layer_band_gap_hse06_eV": 0.33, "layer_band_gap_with_spin_orbit_eV": 0.11, "layer_ionisation_energy_eV": 4.37, "layer_electron_affinity_eV": 4.15, "layer_magnetic_order": "antiferromagnetic", "layer_thickness_between_outermost_nuclei_Å": 7.32, "layer_strain_when_freed_percent": 0.0, "layer_spacing_in_the_crystal_Å": 10.73, "shortest_contact_between_layers_Å": 4.27}, "ground_state": {"method": "r²SCAN+rVV10", "program": "dft", "energy_above_hull_meV_per_atom": 0, "magnetic_order": "antiferromagnetic"}, "notes_on_the_results": {"notes": ["By an estimate from runs of rigid layers, the crystal would gain 0.4 meV/Å² by sliding its layers to another stacking.", "Where the edges lie is less sure than the gap, since other valleys may come close.", "In HSE06, by the DFT code, at the same positions and without spin–orbit coupling, the layer's gap is 0.33 eV. The crystal's gap in HSE06 is 0.22 eV.", "In the DFT code's r²SCAN+rVV10, the layer's gap is 0.11 eV with spin–orbit coupling and 0.22 eV without. The run with the coupling was started with the spins along the layer's normal.", "The remaining notes are on the crystal's structure and ground state.", "In r²SCAN+rVV10, a gap as narrow as this crystal's is often half the real one, or less."]}, "run_times": {"this_property": ["r²SCAN+rVV10 single point, 5 runs (5 atoms, spin-polarised): from 16 s to 37 s (both of those: 196 k-points) on 4 vCPUs (AMD EPYC), summing to 1.8 min.", "r²SCAN+rVV10 single point (5 atoms, 196 k-points, spin-polarised): 16 s on 16 vCPUs (AMD EPYC).", "r²SCAN+rVV10 relaxation in a fixed cell (5 atoms, 49 k-points, spin-polarised, cell with vacuum, 4 steps): 23 s on 4 vCPUs (AMD EPYC).", "r²SCAN+rVV10 single point with band energies, 2 runs (5 atoms, 49 k-points, bands at 39 k-points, spin-polarised, cell with vacuum): 12 to 14 s each on 16 vCPUs (AMD EPYC).", "r²SCAN+rVV10 single point with band energies, 3 runs (5 atoms, spin-polarised, cell with vacuum): from 18 s (36 k-points, bands at 8 k-points) to 22 s (49 k-points, bands at 13 k-points) on 4 vCPUs (AMD EPYC), summing to 60 s.", "HSE06 single point with band energies, 6 runs (5 atoms, spin-polarised): from 23 s (50 k-points, bands at 1 k-point) to 62 s (25 k-points, bands at 7 k-points, cell with vacuum) on 16 vCPUs (AMD EPYC), summing to 3.6 min.", "PBEsol+U single point, 4 runs (5 atoms, spin-polarised): from 5 s to 10 s (both of those: 36 k-points) on 4 vCPUs (AMD EPYC), summing to 31 s.", "PBEsol+U search for the lowest filling of the orbitals, 2 runs (5 atoms, spin-polarised, light settings): 8 s (16 k-points, cell with vacuum) and 19 s (36 k-points) on 4 vCPUs.", "r²SCAN+rVV10+SOC single point with band energies, 2 runs (5 atoms, 36 k-points, cell with vacuum): 14 s (bands at 8 k-points) and 18 s (with a search for the band edges over many further k-points) on 16 vCPUs (AMD EPYC).", "Together these used 94 vCPU-minutes."]}}